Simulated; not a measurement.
{"formula": "CsHI4", "space_group": "P-1", "property": "relaxed structure and formation energy", "method": {"name": "r²SCAN+rVV10", "program": "our DFT code"}, "notes": ["DFT took every step of the relaxation. No distortion of lower symmetry was looked for, except any that an order of spins or orbitals brings, so the crystal may be unstable against one.", "The values with spin–orbit coupling rest on a further run, with no atom moved. All the others leave it out. In our tests on six compounds, our DFT code and VASP differed by 0.01 eV per atom on average in the coupling's effect on the formation energy.", "The hull is built from a list of measured and predicted phases of these elements, in the same method. Most of those were relaxed by a learned potential and then loosely by DFT, which in a few left the potential's cell as it was.", "A label such as I1 counts that element's sites, in the structure's order.", "The formation energy is relative to bcc Cs, H₂ molecules and solid I₂.", "Our list of phases has no other structure of this formula, so none was compared.", "The gap of a halide in r²SCAN+rVV10 is typically 25 to 35% too narrow, by our tests.", "With spin–orbit coupling a gap in r²SCAN+rVV10 is usually too narrow, so it needn't be nearer the real one than the gap without."], "caution": "Some of these results are doubtful; see the notes after them.", "values": {"formation_energy_eV_per_atom": -0.605, "energy_above_hull_meV_per_atom": 37, "cohesive_energy_eV_per_atom": 2.09, "band_gap_eV": 1.66, "gap_is_direct": false, "least_direct_gap_eV": 1.68, "density_g_per_cm3": 4.18, "volume_Å3_per_atom": 42.46, "magnetic_order": "none", "formation_energy_with_spin_orbit_eV_per_atom": -0.595, "band_gap_with_spin_orbit_eV": 1.5, "least_direct_gap_with_spin_orbit_eV": 1.56, "dimensions_of_bonding": 3, "is_polar": false, "nearest_neighbours_Å": {"H–I": 1.67, "I–I": 2.95, "Cs–I": 3.8}, "neighbours": {"Cs": "9 I at 3.80 to 4.34 Å [1 more I at 4.77 Å]", "H": "1 I at 1.67 Å, facing 1 I at 2.41 Å (I–H···I 179°)", "I1": "1 H at 1.67 Å and 2 Cs at 3.96 and 4.00 Å (Cs–I–Cs 107°)", "I2": "1 I at 2.95 Å and 3 Cs (1 at 3.88, 1 at 3.92 and 1 at 4.34 Å)", "I3": "2 I at 2.95 Å (176° apart) and 3 Cs (1 at 3.86, 1 at 3.92 and 1 at 4.09 Å)", "I4": "1 H at 2.41 Å (bonded to another atom), 1 I at 2.95 Å and 1 Cs at 3.80 Å"}, "lowest_mixture_of_other_formulas": [{"formula": "CsI4", "space_group": "P2_1/c", "share_of_atoms": 0.833, "formation_energy_eV_per_atom": -0.77, "structure_is_from": "the Materials Project"}, {"formula": "H2", "space_group": "I4/mmm", "share_of_atoms": 0.167, "formation_energy_eV_per_atom": -0.004, "structure_is_from": "the Materials Project"}], "energy_above_that_mixture_meV_per_atom": 37, "lower_form_from_a_second_start": {"space_group": "P-1", "cell": {"a": 7.771, "b": 8.053, "c": 9.239, "alpha": 107.51, "beta": 109.56, "gamma": 99.94}, "sites": [["Cs", "2i", 0.1735, 0.2095, 0.3573], ["H", "2i", 0.4774, 0.2093, 0.8779], ["I", "2i", 0.2607, 0.2404, 0.8244], ["I", "2i", 0.3277, 0.6931, 0.6789], ["I", "2i", 0.2644, 0.7312, 0.3629], ["I", "2i", 0.1986, 0.7783, 0.0439]]}}, "structure": {"cell": {"a": 7.817, "b": 7.566, "c": 9.218, "alpha": 106.96, "beta": 100.72, "gamma": 92.56}, "sites": [["Cs", "2i", 0.1813, 0.2212, 0.353], ["H", "2i", 0.3273, 0.2196, 0.8951], ["I", "2i", 0.1205, 0.2342, 0.916], ["I", "2i", 0.2984, 0.6604, 0.7208], ["I", "2i", 0.3297, 0.7401, 0.4312], ["I", "2i", 0.3743, 0.795, 0.1361]], "relaxed_in": "r²SCAN+rVV10", "before_relaxation": {"source": "a calculated one from the Alexandria database", "space_group": "P-1", "cell": {"a": 7.898, "b": 9.12, "c": 9.294, "alpha": 116.22, "beta": 92.63, "gamma": 99.57}, "sites": [["Cs", "2i", 0.194, 0.2357, 0.3375], ["H", "2i", 0.3711, 0.1966, 0.8702], ["I", "2i", 0.16, 0.2088, 0.8815], ["I", "2i", 0.293, 0.6815, 0.7201], ["I", "2i", 0.3097, 0.7349, 0.4267], ["I", "2i", 0.3253, 0.786, 0.1332]]}}, "notes_on_the_results": {"notes": ["The crystal's relaxation moved far from the starting structure.", "Started from a learned potential's guess instead, DFT relaxes the crystal into another form, with space group P-1 and 41.24 Å³ per atom, which is 15 meV per atom lower, and which the energy above the hull doesn't count.", "Neighbours in that form: Cs has 10 I at 3.80 to 4.12 Å [1 more I at 4.92 Å]. H has 1 I at 1.68 Å, and faces 1 I at 2.35 Å (I–H···I 169°). I1 has 1 H at 1.68 Å and 2 Cs at 3.96 and 4.06 Å (Cs–I–Cs 91°). I2 has 1 I at 2.91 Å and 3 Cs (1 at 3.80, 1 at 3.97 and 1 at 4.03 Å). I3 has 2 I at 2.91 and 2.97 Å (179° apart) and 3 Cs (1 at 4.05 and 2 at 4.12 Å). I4 has 1 H at 2.35 Å on another atom, 1 I at 2.97 Å and 2 Cs at 3.88 and 3.90 Å.", "The other values and the later notes are of the crystal, and not of that form.", "No moments survive from a start with parallel spins.", "The band gap is indirect, from a point near k = (0.04, 0.14, 0.43) to the zone-boundary point k = (0.5, 0.5, −0.5). The least direct gap lies at a point near k = (0.51, 0.25, −0.51). Here k is in the reciprocal axes of the conventional cell."], "on_the_method": {"known_error": "On compounds with a large volume per atom in our tests, it missed measured formation enthalpies by 0.06 eV per atom and volumes by 1.7% on average. Its competing phases and elements may have used any of our builds. Put on one zero, their energies agreed within 0.13 meV per atom in nine of ten, but about one magnetic run in fifty ended in another state."}}, "run_times": {"relaxation_and_ground_state": ["The learned potential PET-MAD, first guess at the structure, which DFT may not use (12 atoms): 15 s on 4 vCPUs (AMD EPYC).", "Our DFT code, r²SCAN+rVV10 single point, 2 runs (12 atoms, spin-polarised): 7 s (3×3×3 k-mesh) and 20 s (18 k-points) on 16 vCPUs.", "Our DFT code, r²SCAN+rVV10 single point (12 atoms, 18 k-points): 18 s on 4 vCPUs (Intel Xeon).", "Our DFT code, r²SCAN+rVV10 relaxation, 7 runs (12 atoms): from 4 s (18 k-points, 2 steps) to 81 s (100 k-points, 9 steps) on 16 vCPUs, summing to 2.9 min.", "Our DFT code, r²SCAN+rVV10 single point with band energies, 3 runs (12 atoms, 18 k-points): from 10 s (bands at 107 k-points) to 21 s (bands at 45 k-points) on 16 vCPUs, summing to 50 s.", "Our DFT code, r²SCAN+rVV10+SOC single point with band energies, 2 runs (12 atoms, 18 k-points): 11 s (bands at 17 k-points) and 32 s (with a search for the band edges over many further k-points) on 16 vCPUs.", "Together these used 81 vCPU-minutes."]}}